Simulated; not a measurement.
{"formula": "MgAg6Sn2", "space_group": "P4_2/mnm", "property": "band gap", "method": {"name": "HSE06, without phonons or spin–orbit coupling", "program": "dft", "known_error": "In our tests HSE06 closed several narrow gaps, of up to 0.3 eV, and an optical one of 0.75 eV. A zero can also be false where the real crystal has a lower symmetry."}, "notes": ["The remaining notes are on the crystal's structure and ground state.", "r²SCAN puts grey tin, the reference for Sn, about 0.1 eV per atom too far below white tin, the metal (against the real difference in Mehl et al., arXiv:2010.07168). So a metal's formation energy can be about 0.1 eV too high for each Sn atom, as our fit to measured intermetallics also finds, with a wide scatter. That changes its energy above the hull only where elemental Sn is a competing phase."], "values": {"band_gap_eV": 0.0, "band_gap_with_spin_orbit_eV": null}, "structure": {"cell": {"a": 8.924, "c": 4.266}, "sites": [["Mg", "2a", 0, 0, 0], ["Ag", "4f", 0.3351, 0.3351, 0], ["Ag", "8i", -0.0001, 0.3354, 0], ["Sn", "4g", 0.3286, 0.6714, 0]], "relaxed_in": "r²SCAN", "starting_structure": "a calculated one from the Alexandria database"}, "ground_state": {"method": "r²SCAN", "program": "dft", "energy_above_hull_meV_per_atom": 45, "band_gap_eV": 0.0, "band_gap_with_spin_orbit_eV": 0.0, "magnetic_order": "none"}, "notes_on_the_results": {"notes": ["HSE06 with spin–orbit coupling wasn't run, since so plain a metal would have no gap with it either."]}, "run_times": {"this_property": ["HSE06 single point with band energies (18 atoms, 63 k-points, bands at 10 k-points): 1.7 min on 16 vCPUs (Intel Xeon)."]}}